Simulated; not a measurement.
{"formula": "Mg2RuGa3", "space_group": "R-3m", "property": "relaxed structure and formation energy", "method": {"name": "r²SCAN", "program": "dft", "known_error": "On alloys and other crystals with few anions or none in our tests, it missed measured formation enthalpies by 0.05 eV per atom and volumes by 1.5% on average. Its competing phases and elements may have used any of our builds. Put on one zero, their energies agreed within 0.13 meV per atom in nine of ten, but about one magnetic run in fifty ended in another state."}, "notes": ["A learned potential took the relaxation's first steps, and DFT finished it. No distortion of lower symmetry was looked for, except any that an order of spins or orbitals brings, so the crystal may be unstable against one.", "The hull is built from a list of measured and predicted phases of these elements, in the same method. Most of those were relaxed by a learned potential and then loosely by DFT, which in a few left the potential's cell as it was.", "In our tests the cohesive energies of 22 transition metals missed by 0.4 eV per atom on average, and a compound carries its elements' errors in proportion.", "The states at the Fermi level are averaged over about 0.1 eV.", "The formation energy is relative to hcp Mg, hcp Ru and α-Ga."], "values": {"formation_energy_eV_per_atom": -0.321, "energy_above_hull_meV_per_atom": 14, "cohesive_energy_eV_per_atom": 3.36, "band_gap_eV": 0.0, "states_at_fermi_level_per_eV_per_atom": 0.36, "unenhanced_sommerfeld_coefficient_mJ_per_K2_per_mol_of_atoms": 0.84, "density_g_per_cm3": 6.06, "volume_Å3_per_atom": 16.38, "magnetic_order": "none", "dimensions_of_bonding": 3, "is_polar": false, "nearest_neighbours_Å": {"Ru–Ga": 2.56, "Mg–Ga": 2.94}, "neighbours": {"Mg": "9 Ga (3 at 2.94 and 6 at 3.08 Å), 3 Ru at 3.06 Å and 4 Mg (3 at 3.15 and 1 at 3.25 Å)", "Ru": "6 Ga at 2.56 Å and 6 Mg at 3.06 Å [icosahedron]", "Ga": "2 Ru at 2.56 Å, 4 Ga at 2.62 Å and 6 Mg (2 at 2.94 and 4 at 3.08 Å) [icosahedron]"}, "lowest_mixture_of_other_formulas": [{"formula": "MgRuGa2", "space_group": "P2_1/c", "share_of_atoms": 0.667, "formation_energy_eV_per_atom": -0.373, "structure_is_by_analogy": true}, {"formula": "MgGa", "space_group": "Cmcm", "share_of_atoms": 0.333, "formation_energy_eV_per_atom": -0.173, "structure_is_by_analogy": true}], "energy_above_that_mixture_meV_per_atom": -14}, "structure": {"cell": {"a": 5.236, "c": 12.421}, "sites": [["Mg", "6c", 0, 0, 0.3693], ["Ru", "3a", 0, 0, 0], ["Ga", "9d", 0.5, 0, 0.5]], "relaxed_in": "r²SCAN", "before_relaxation": {"source": "a calculated one from the Alexandria database", "space_group": "R-3m", "cell": {"a": 5.304, "c": 12.486}, "sites": [["Mg", "6c", 0, 0, 0.3698], ["Ru", "3a", 0, 0, 0], ["Ga", "9d", 0.5, 0, 0.5]]}}, "notes_on_the_results": {"notes": ["The crystal lies 14 meV per atom above another structure of this formula, one built by analogy with a form of Mg₂MnGa₃, in space group Cmcm. That structure has a formation energy of −0.335 eV per atom and 16.3 Å³ per atom, and is listed with 12 atoms in its primitive cell. On its own mesh of k-points, that structure's gap is zero in r²SCAN.", "The relaxed crystal is itself among the listed phases, one from Alexandria.", "No lower state came from starting with parallel or opposed spins."]}, "run_times": {"relaxation_and_ground_state": ["The learned potential PET-MAD, first guess at the structure, which DFT may not use (6 atoms): 14 s on 4 vCPUs (AMD EPYC).", "r²SCAN single point, 7 runs: from 3 s (6 atoms, 7×7×7 k-mesh, light settings) to 15 s (12 atoms, 200 k-points, spin-polarised, light settings) on 4 vCPUs, summing to 55 s.", "r²SCAN single point, 3 runs: from 4 s (6 atoms, 1,024 k-points) to 18 s (12 atoms, 200 k-points, spin-polarised, light settings) on 16 vCPUs, summing to 28 s.", "r²SCAN relaxation (6 atoms, 432 k-points, 4 steps): 7 s on 4 vCPUs (AMD EPYC 9R45).", "r²SCAN single point with band energies (6 atoms, 8×8×8 k-mesh, bands at 247 k-points): 21 s on 4 vCPUs (AMD EPYC).", "Together these used 14 vCPU-minutes."]}}